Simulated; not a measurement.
{"material": "amorphous La₅₁Hf₃₉Zr₁₀ oxynitride with 10% N", "family": "amorphous high-κ oxides", "design": {"base": "La", "second": "Hf", "second_percent": 39, "third": "Zr", "third_percent": 10, "fourth": null, "fourth_percent": 0, "nitrogen": 10}, "nominal_atomic_percent": {"Hf": 14.65, "La": 19.16, "N": 6.24, "O": 56.19, "Zr": 3.76}, "method": "One cell of this glass, which learned potentials quenched from the melt and DFT then relaxed. One cell's values scatter about the glass's. Springs kept the hot anions from pairing. So fast a quench leaves more disorder than a real glass has, and the composition may really crystallise or unmix. VASP then calculated the cells in r²SCAN+rVV10 at one k-point, without spin. A cell counts as relaxed if no force is over 0.15 eV/Å. A learned potential proposes how the ions follow a strain or a field, and directions in which it slides are pinned. That can leave one cell's modulus a fifth too high. The moduli are Voigt's averages, an upper bound. Neighbours are counted within 1.32 times the cation's usual distance to its three nearest anions, and their means are over the cations. The mean bond length averages each kind of bond's median. The formation energy is from the elements' crystals and molecules, whose runs had their own cutoff and k-meshes, with no correction. The electrons' responses are plain r²SCAN's. The spectrum is of independent electrons on a finer mesh, with the empty bands raised by HSE06's shift. Tauc's line is fitted where α is 30,000 to 200,000 per cm, and no gap is given where it ends well below the cells' lowest transitions. The index is at 633 nm, from ε∞ in a finite field, with that spectrum's dispersion.", "check_against_measurements": {"summary": "Against measurements on dense films and bulk glasses of oxides and oxynitrides, this method's mean error, and its root-mean-square error in a change, were: density 1% low and 5% (45 cases); Young's modulus 18% low and 21% (29 cases); index 1% high and 3% (34 cases); dielectric constant κ 3% low and 37% (76 cases); Tauc gap 13% low and 23% (31 cases, and 1 with no value). Over amorphous materials of all sorts, they were 1% high and 2% for 50 bond lengths, and 1% high and 13% for 53 coordination numbers. No formation energy or thermal conductivity was compared.", "properties": {"density": {"bar": "met", "least_change_taken_as_resolved": "12%"}, "Young's modulus": {"bar": "missed, with an error in a change of 21% (23% among films), against a bar of 11% and 64% for predicting no change", "least_change_taken_as_resolved": "26%"}, "refractive index": {"bar": "missed, with an error in a change of 4.1% among films, against a bar of 3.5% and 19% for predicting no change", "least_change_taken_as_resolved": "7%"}, "dielectric constant κ": {"bar": "missed, with an error in a change of 37% (45% among films), against a bar of 15% and 90% for predicting no change", "least_change_taken_as_resolved": "57%"}, "Tauc gap": {"bar": "missed, with an error in a change of 23%, against a bar of 9% and 39% for predicting no change", "least_change_taken_as_resolved": "26%"}, "mean bond length": {"bar": "missed, with an error in a change of 2.7% among films, against a bar of 2% and 22% for predicting no change", "least_change_taken_as_resolved": "4%"}, "mean coordination number": {"bar": "missed, with an error in a change of 13% (15% among films), against a bar of 10% and 69% for predicting no change", "least_change_taken_as_resolved": "17%"}}}, "known_limit": "In the comparison with measurements, five of nine films with much La or Zr had a calculated κ of 1.6 to 1.8 times the measured one, though two of LaLuO₃ had a third too little. So a rise in κ that comes from adding either may not be real.", "atoms_in_the_cell": {"Hf": 14, "La": 20, "N": 6, "O": 57, "Zr": 4}, "density_g_per_cm3": 7.183, "youngs_modulus_gpa": 94.451, "mean_coordination": 6.316, "mean_bond_length_angstrom": 2.334, "formation_energy_ev_per_atom": -3.52, "bulk_modulus_gpa": 79.508, "shear_modulus_gpa": 36.271, "failures": [], "structure_from_the_learned_potential": {"cubic_cell_side_angstrom": 11.544, "positions_angstrom": {"Hf": [[0.155, 3.193, 5.886], [4.646, 8.15, 1.828], [2.472, 2.732, 3.004], [1.595, 5.298, 9.143], [8.789, 3.285, 2.165], [10.126, 10.338, 11.052], [8.238, 8.004, 9.176], [7.42, 10.377, 1.603], [5.078, 9.17, 10.371], [9.252, 5.283, 4.325], [3.613, 0.171, 8.652], [7.941, 4.071, 10.003], [2.865, 5.181, 6.076], [11.51, 1.063, 2.669]], "La": [[11.103, 6.887, 6.779], [0.845, 6.474, 2.876], [4.71, 3.254, 9.006], [1.825, 10.395, 0.702], [1.526, 0.034, 5.783], [5.648, 4.703, 3.616], [7.386, 8.014, 4.574], [5.06, 1.686, 0.667], [1.771, 8.987, 8.564], [3.587, 8.219, 5.45], [5.895, 6.179, 7.265], [9.877, 10.741, 6.896], [6.241, 10.476, 7.044], [3.492, 5.467, 0.594], [8.259, 2.96, 6.643], [11.439, 4.113, 0.563], [0.206, 1.691, 8.988], [10.325, 9.452, 3.265], [8.166, 6.665, 0.852], [7.773, 0.677, 9.459]], "N": [[1.779, 1.162, 1.763], [11.077, 1.56, 6.799], [1.297, 4.402, 7.193], [9.455, 8.405, 10.836], [0.414, 6.984, 9.031], [0.797, 2.348, 4.146]], "O": [[2.854, 1.546, 7.021], [3.852, 10.14, 1.681], [6.181, 9.142, 0.513], [3.41, 3.752, 4.612], [0.318, 9.248, 6.71], [2.75, 10.082, 4.369], [9.126, 2.813, 9.078], [8.256, 11.163, 0.02], [6.93, 2.467, 2.191], [0.428, 9.514, 10.553], [5.922, 8.317, 6.266], [8.244, 8.689, 2.326], [8.467, 11.365, 3.042], [5.744, 6.447, 1.811], [4.242, 3.404, 1.812], [3.487, 4.99, 9.852], [6.531, 2.724, 10.599], [10.128, 0.049, 9.51], [8.774, 9.598, 5.274], [1.573, 11.392, 8.462], [6.14, 8.089, 9.09], [8.797, 4.167, 0.309], [5.811, 0.024, 4.921], [10.942, 10.898, 1.294], [4.451, 4.041, 6.897], [7.457, 5.61, 5.354], [8.041, 0.723, 7.049], [10.29, 2.144, 1.485], [5.952, 0.11, 2.235], [3.686, 1.523, 10.196], [11.351, 11.201, 4.158], [1.744, 4.422, 2.053], [10.488, 6.264, 0.853], [5.348, 9.027, 3.591], [6.887, 4.199, 8.234], [3.191, 6.707, 7.449], [10.422, 4.474, 2.931], [4.643, 6.159, 5.152], [3.764, 10.144, 7.235], [1.379, 5.976, 11.333], [8.935, 7.233, 7.545], [5.633, 10.966, 9.489], [5.26, 1.282, 7.619], [3.604, 1.227, 4.125], [6.252, 2.717, 5.038], [8.211, 9.919, 8.484], [7.795, 6.109, 10.115], [3.978, 7.805, 11.433], [8.736, 2.551, 4.153], [1.628, 6.52, 5.085], [0.544, 8.384, 1.525], [10.124, 4.479, 5.961], [7.909, 5.11, 2.777], [10.073, 7.065, 4.276], [3.112, 7.115, 2.513], [0.655, 3.749, 9.977], [3.273, 10.107, 10.093]], "Zr": [[7.162, 1.19, 3.803], [11.475, 7.503, 11.129], [4.334, 10.918, 3.51], [4.428, 2.155, 5.842]]}}, "structure_relaxed_by_dft": {"cubic_cell_side_angstrom": 11.534, "positions_angstrom": {"Hf": [[0.152, 3.201, 5.845], [4.651, 8.145, 1.826], [2.461, 2.71, 2.985], [1.648, 5.316, 9.133], [8.778, 3.303, 2.164], [10.125, 10.349, 11.041], [8.225, 8.006, 9.167], [7.436, 10.379, 1.62], [5.081, 9.17, 10.377], [9.249, 5.285, 4.331], [3.599, 0.167, 8.645], [7.921, 4.079, 10.003], [2.869, 5.138, 6.059], [11.468, 1.036, 2.661]], "La": [[11.099, 6.866, 6.766], [0.841, 6.456, 2.86], [4.695, 3.225, 8.995], [1.828, 10.364, 0.722], [1.557, 0.032, 5.75], [5.646, 4.679, 3.607], [7.354, 7.973, 4.585], [5.043, 1.651, 0.653], [1.77, 8.999, 8.54], [3.548, 8.183, 5.399], [5.844, 6.175, 7.311], [9.876, 10.759, 6.867], [6.227, 10.446, 7.042], [3.492, 5.468, 0.596], [8.257, 2.99, 6.653], [11.429, 4.097, 0.533], [0.208, 1.745, 8.932], [10.311, 9.424, 3.297], [8.163, 6.673, 0.849], [7.774, 0.685, 9.453]], "N": [[1.755, 1.136, 1.76], [11.047, 1.576, 6.748], [1.296, 4.376, 7.203], [9.444, 8.41, 10.833], [0.418, 6.981, 9.023], [0.786, 2.323, 4.117]], "O": [[2.853, 1.57, 7.037], [3.897, 10.163, 1.643], [6.204, 9.132, 0.519], [3.407, 3.715, 4.602], [0.336, 9.217, 6.67], [2.73, 10.06, 4.314], [9.129, 2.844, 9.074], [8.258, 11.167, 0.028], [6.927, 2.479, 2.22], [0.425, 9.51, 10.538], [5.879, 8.298, 6.258], [8.244, 8.679, 2.347], [8.498, 11.374, 3.047], [5.738, 6.438, 1.794], [4.235, 3.374, 1.803], [3.553, 5.014, 9.841], [6.523, 2.714, 10.59], [10.136, 0.082, 9.511], [8.715, 9.584, 5.284], [1.551, 11.394, 8.437], [6.122, 8.094, 9.074], [8.775, 4.183, 0.314], [5.77, 0.067, 4.943], [10.924, 10.881, 1.308], [4.456, 4.015, 6.883], [7.453, 5.585, 5.366], [8.03, 0.738, 7.018], [10.274, 2.155, 1.477], [5.978, 0.11, 2.265], [3.661, 1.503, 10.193], [11.314, 11.187, 4.185], [1.736, 4.407, 2.033], [10.489, 6.247, 0.838], [5.326, 9.02, 3.597], [6.864, 4.198, 8.24], [3.187, 6.656, 7.458], [10.429, 4.482, 2.944], [4.621, 6.128, 5.136], [3.728, 10.137, 7.21], [1.397, 5.982, 11.309], [8.924, 7.233, 7.538], [5.636, 10.964, 9.51], [5.249, 1.247, 7.631], [3.553, 1.199, 4.15], [6.26, 2.727, 5.049], [8.204, 9.929, 8.489], [7.769, 6.122, 10.099], [3.961, 7.817, 11.438], [8.75, 2.585, 4.16], [1.619, 6.485, 5.085], [0.55, 8.371, 1.52], [10.128, 4.499, 5.969], [7.91, 5.131, 2.782], [10.086, 7.064, 4.294], [3.116, 7.126, 2.533], [0.753, 3.733, 9.979], [3.269, 10.097, 10.079]], "Zr": [[7.181, 1.198, 3.824], [11.464, 7.502, 11.106], [4.332, 10.914, 3.505], [4.445, 2.121, 5.833]]}}, "run_times": ["melt and quench on the learned potential PET-MAD-S 1.6 (with VASP's single points, to correct its pressure), 6 runs (96 to 101 atoms): 9,125 to 10,720 s each on 4 vCPUs (AMD EPYC).", "r²SCAN+rVV10 relaxation in VASP, 6 runs (96 to 101 atoms): 772 to 1,621 s each on 16 vCPUs (AMD EPYC, Intel Xeon).", "r²SCAN response to a field in VASP, 4 runs (96 to 101 atoms): 2,018 to 4,050 s each on 16 vCPUs (AMD EPYC, Intel Xeon).", "r²SCAN+rVV10 force constants in VASP, 4 runs (96 to 101 atoms): 965 to 2,725 s each on 16 vCPUs (AMD EPYC).", "r²SCAN+rVV10 elastic constants in VASP, 6 runs (96 to 101 atoms): 1,467 to 7,851 s each on 16 vCPUs (AMD EPYC, Intel Xeon).", "HSE06 levels in VASP, 4 runs (96 to 101 atoms): 465 to 1,408 s each on 16 vCPUs (AMD EPYC, Intel Xeon).", "r²SCAN optical spectrum in VASP, 4 runs (96 to 101 atoms): 1,032 to 2,309 s each on 16 vCPUs (AMD EPYC, Intel Xeon)."]}